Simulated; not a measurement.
{"formula": "Ir2Si", "space_group": "Pnma", "property": "surface energy and work function", "of": {"face": "(1 0 0)", "termination": "Ir, with Ir at 0.97 Å beneath it as cut"}, "method": {"name": "r²SCAN on a slab", "program": "dft", "known_error": "In our r²SCAN tests, work functions were 0.2 eV too low on average and up to 0.7 (37 faces of 16 crystals), and five elements' mean surface energies within 21% of measurement; compounds' are untested."}, "notes": ["The surface stress is rough: in our test on one face of a metal, it went from 0.8 to 1.9 N/m with the mesh and the thickness.", "The cut isn't flat, but goes round some atoms.", "The cut breaks 32.7 Ir–Ir (2.75 to 2.96 Å) and 32.7 Ir–Si (2.41 to 2.89 Å) bonds per nm², for the two new faces together.", "The slab is bare and stoichiometric. A learned potential (PET-OMat) chose its cut and starting positions, from which r²SCAN relaxed it. A reconstruction may have been missed, and no other thickness was tried.", "The values leave out spin–orbit coupling.", "The remaining notes are on the crystal's structure and ground state.", "A real form can lie above another if it is made at high pressure or temperature. DFT can also misrank two forms, as r²SCAN puts rutile above anatase, and hcp Co above bcc."], "caution": "The crystal's structure or ground state is in some doubt; see the notes after the results.", "structure": {"cell": {"a": 5.281, "b": 3.985, "c": 7.669}, "sites": [["Ir", "4c", 0.0232, 0.25, 0.2], ["Ir", "4c", 0.1603, 0.25, 0.574], ["Si", "4c", 0.2064, 0.25, 0.8989]], "relaxed_in": "r²SCAN", "starting_structure": "a calculated one from the Materials Project", "slab": {"atoms": 24, "thickness_A": 10.6, "surface_cell": {"a": 3.99, "b": 7.67, "gamma": 90.0}}}, "values": {"surface_energy_J_per_m2": 2.55, "work_function_eV": 4.81, "tensile_surface_stress_averaged_over_directions_N_per_m": 3.2, "outer_atoms_move_out_from_slab_middle_A": {"Ir": -0.31}}, "ground_state": {"method": "r²SCAN", "program": "dft", "energy_above_hull_meV_per_atom": 75, "magnetic_order": "none"}, "notes_on_the_results": {"notes": ["Another cut of this face gives 2.55 J/m².", "The remaining notes are on the crystal's structure and ground state.", "Another structure of this formula, one from Alexandria in space group Fm-3m, lies 43 meV per atom below the crystal."]}, "run_times": {"this_property": ["The learned potential PET-OMat, first guess at the structure, which DFT may not use (12 atoms): 11 s on 4 vCPUs (Intel Xeon).", "The learned potential PET-OMat, screening and relaxations of candidate slabs, 4 runs (at most 112 atoms): from 36 s (1 face) to 3.5 min (14 faces) on 16 vCPUs, summing to 5.6 min.", "r²SCAN relaxation in a fixed cell, 5 runs (cell with vacuum): from 2.4 min (24 atoms, 70 k-points, 5 steps) to 5.6 min (36 atoms, 40 k-points, 7 steps) on 16 vCPUs, summing to 21 min.", "r²SCAN single point, 8 runs: from 12 s (12 atoms, 1,386 k-points) to 1.9 min (36 atoms, 84 k-points, cell with vacuum) on 16 vCPUs, summing to 6.4 min.", "Together these used 8.8 vCPU-hours.", "These runs were for 5 cuts of its faces together."]}}